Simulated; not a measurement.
{"formula": "VB3", "space_group": "R-3m", "property": "optical response and colour of a metal", "method": {"name": "r²SCAN", "program": "dft", "known_error": "In our tests on 21 metals, its reflectance near 633 nm missed the measured one by 4 percentage points in the median, but by 19 to 28 in copper, TiN and AuAl₂, and in an earlier test by 38 in VN."}, "notes": ["The spectrum is that of independent particles, without local fields or spin–orbit coupling. The free electrons' damping isn't calculated, but taken as 0.1 eV. The transitions between bands are smeared by 0.1 eV, and their lifetimes, which would smooth peaks and dips, are left out.", "A reflectance is a flat surface's at normal incidence, and the colour is that of its mirror reflection in daylight. They and ε are means over polarisations. The film is free-standing and has that mean ε, and the sunlight is AM1.5G. The sphere is far smaller than the wavelength, and a value for a range is a mean over photon energy.", "The lowest plasmon is taken as the first energy at which ε₁ rises through zero with an ε₂ under 2, or under 5 if that zero is sharp."], "caution": "The crystal's structure or ground state is in some doubt; see the notes after the results.", "structure": {"cell": {"a": 2.934, "c": 24.955}, "sites": [["V", "6c", 0, 0, 0.0603], ["B", "6c", 0, 0, 0.1461], ["B", "6c", 0, 0, 0.215], ["B", "6c", 0, 0, 0.334]], "relaxed_in": "r²SCAN", "starting_structure": "a calculated one from the Open Quantum Materials Database"}, "values": {"unscreened_plasma_energy_of_free_electrons_eV": 2.51, "least_unscreened_plasma_energy_over_polarisations_eV": 2.37, "polarisation_of_plasmon_and_onset": "along c", "lowest_plasmon_eV": null, "interband_onset_eV": null, "reflectance_percent": {"450 nm": 47, "550 nm": 45, "633 nm": 52, "650 nm": 53}, "permittivity_at_633_nm": {"ε1": -3.7, "ε2": 15}, "interband_ε2": {"0.5 eV": 73, "0.75 eV": 51, "1 eV": 40, "1.25 eV": 37, "1.5 eV": 36, "2 eV": 14, "3 eV": 12, "5 eV": 9.2}, "plasmonic_quality_−ε1/ε2_at_633_nm": 0.26, "colour_CIELAB": {"L*": 74, "a*": 3, "b*": 0, "C*": 3}, "sunlight_absorbed_by_an_opaque_piece_percent": 44, "daylight_through_a_10_nm_film_percent": 32, "width_of_hyperbolic_range_eV": 0.0, "absorption_of_a_small_sphere_in_water_um2_per_um3": {"400 to 700 nm": 15, "700 to 1350 nm": 5.1}, "mean_interband_ε2_from_800_to_2500_nm": 45}, "ground_state": {"method": "r²SCAN", "program": "dft", "energy_above_hull_meV_per_atom": 51, "magnetic_order": "none"}, "notes_on_the_results": {"notes": ["The free electrons' plasma energy is 2.51 eV (2.4 across c and 2.8 along c). The plasmon is given for light polarised along c, where the crystal conducts best. That polarisation's ε₁ first rises through zero at 0.23 eV, but with an ε₂ of 173 that is too damped to count as a plasmon. That polarisation has no plasmon up to 23 eV.", "Up to 8 eV, the mean ε₂ of the transitions between bands has a local peak of 16 at 2.6 eV. For light polarised along c, the ε₂ of the transitions between bands is already over 1 at 0.3 eV, the lowest energy that is looked at, so no onset is given.", "At 633 nm, by axis, ε is 3.1 + 12i across c and −18 + 20i along c. Depending on the polarisation, it reflects 41% across c and 73% along c, a contrast of 32 points.", "The absorption of a small sphere of it in water has no strong, clear peak between 0.5 and 5 eV, but rises to 43 μm² per μm³ by 5 eV. The sphere's plasmon needs ε₁ near −3.5 and a small ε₂.", "From 6.38 eV to 8 eV, the highest that is looked at, ε₁ is negative for one polarisation and positive for another, and that is the widest of several such stretches. But to count as hyperbolic it has to be larger in size than ε₂ in both, and no such range is 0.05 eV wide. Within that stretch it comes nearest at 7.46 eV, where ε is 1.5 + 5.8i across c and −1.8 + 6.8i along c.", "The remaining notes are on the crystal's structure and ground state.", "Another structure of this formula, one from OQMD in space group C2/m, lies 16 meV per atom below the crystal."]}, "run_times": {"this_property": ["r²SCAN single point with independent-particle optics (8 atoms, 1,024 k-points, 34 empty bands): 16 min on 4 vCPUs (AMD EPYC)."]}}